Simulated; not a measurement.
{"formula": "C8H6Cl2O4", "space_group": "Pnma", "property": "point defect", "of": {"defect": "S on O's site", "site": ["O", "8d", 0.099, 0.0971, 0.1185]}, "method": {"name": "DD-RSH-CAM supercell at one k-point, with the atoms held where r²SCAN+rVV10 left them after a search in PBEsol, and corrected for its size", "program": "VASP 6.6.1, with our DFT code for the band gap and the permittivities, and pydefect 0.10.1 for the correction"}, "notes": ["Charges from +2 to −2 were calculated, in a supercell of 160 atoms whose images lie 10.8 Å apart. There, at one mean-value k-point, away from Γ, VASP relaxed 17 defect structures with PBEsol, and then, with r²SCAN+rVV10, the best at each charge that the defect held. A relaxation stops, often at its first step in the second functional, once it is predicted to gain under 4 meV more in the first or 8 meV in the second, and that gain is counted. One that runs out of steps may have up to 50 meV left. The size correction (after Kumagai and Oba) uses a static permittivity of 3.5 to 4.0 by axis. Of three sites it is on the one that is lowest at a charge of 0, by 0.83 and 0.90 eV in PBEsol. Its other charges were started only there, and on another site its levels may differ.", "An electron that might trap itself beside it wasn't sought. Only the nearest neighbours are listed, so longer bonds may be left out.", "In our tests on nine oxides of Zn, Cd or main-group metals, DD-RSH-CAM's gap was always wider than the measured one, by 0.7 eV on average. So this gap may be too wide, and levels may lie nearer one edge or both than is given."], "caution": "The crystal's structure or ground state is in some doubt; see the notes after the results.", "structure": {"cell": {"a": 9.891, "b": 15.994, "c": 5.403}, "sites": [["C", "4c", 0.1103, 0.25, 0.1661], ["C", "4c", 0.2841, 0.25, 0.7395], ["C", "8d", 0.0112, 0.59, 0.7069], ["C", "8d", 0.1429, 0.1701, 0.036], ["C", "8d", 0.2312, 0.1719, 0.8436], ["H", "8d", 0.0261, 0.0997, 0.48], ["H", "8d", 0.0478, 0.5265, 0.7313], ["H", "8d", 0.0904, 0.6346, 0.7514], ["O", "4c", 0.0667, 0.25, 0.3763], ["O", "4c", 0.3648, 0.25, 0.567], ["O", "8d", 0.099, 0.0971, 0.1185], ["Cl", "8d", 0.2163, 0.5804, 0.2094]], "relaxed_in": "r²SCAN+rVV10", "starting_structure": "a measured one from the Crystallography Open Database"}, "values": {"host_band_gap_eV": 3.52, "stable_charges": [0], "transition_levels": []}, "ground_state": {"method": "r²SCAN+rVV10", "program": "our DFT code", "energy_above_hull_meV_per_atom": 367, "magnetic_order": "none"}, "notes_on_the_results": {"notes": ["VASP then ran DD-RSH-CAM on one of the defect's structures and on the perfect cell, with the atoms held. Those are the states that were stable in r²SCAN or might become so, and the hybrid hasn't tested any other charge. The valence-band top is the perfect cell's highest level, moved by r²SCAN's step from its k-point to the true top, and the gap of 3.5 eV is DD-RSH-CAM's by our DFT code. DD-RSH-CAM's share of exact exchange falls from 100% at short range to 33% at long range, which is the inverse of the crystal's electronic permittivity, and is half way between at 0.4 Å.", "The defect is neutral at every Fermi level, with no level found in the gap. No positive state was found to be stable in the gap. No negative state was found to be stable in the gap.", "Counting from the valence-band top, the study from r²SCAN+rVV10's energies, in HSE06's gap of 1.9 eV, has no level in the gap.", "At a charge of 0, it has 2 C at 1.71 to 1.78 Å, where O had 2 C at 1.32 to 1.45 Å, and lies 0.3 Å off the site.", "The remaining notes are on the crystal's structure and ground state.", "Its volume ends 6% smaller than in the measured structure from which it began. The calculation leaves out thermal and zero-point expansion.", "In our tests on crystals of molecules, so narrow a gap in r²SCAN+rVV10 was typically 25 to 40% narrower than HSE06's, which may itself be too narrow."], "on_the_method": {"known_error": "This sort of defect wasn't checked systematically, but donors' levels deeper than 0.1 eV were 0.4 eV from measured ones on average, and anion vacancies' 0.2 eV."}}, "run_times": {"this_property": ["Our DFT code, r²SCAN DFPT permittivity and Born charges with their ground state (80 atoms, 24 k-points, further k-points of its own for the field's response): 5.0 min on 16 vCPUs (Intel Xeon).", "Our DFT code, RPA@r²SCAN dielectric matrix at one q-point with its ground state (80 atoms, 2 k-points, 3,566 empty bands, 100 eV screening cutoff): 11 min on 16 vCPUs (Intel Xeon).", "Our DFT code, DD-RSH-CAM single point (80 atoms, 8 k-points): 4.2 min on 32 vCPUs (Intel Xeon).", "Our DFT code, DD-RSH-CAM's screened stand-in single point with band energies (80 atoms, 8 k-points, bands at 1 k-point): 4.9 min on 32 vCPUs (Intel Xeon).", "Our DFT code, r²SCAN single point, 2 runs (80 atoms): 6 s (12 k-points) and 40 s (48 k-points) on 16 vCPUs.", "Our DFT code, r²SCAN single point with band energies, 4 runs (80 atoms): from 13 s (30 k-points, bands at 4 k-points) to 50 s (12 k-points, bands at 39 k-points) on 16 vCPUs, summing to 92 s.", "Our DFT code, HSE06 single point with band energies (80 atoms, 8 k-points, bands at 1 k-point): 2.1 min on 32 vCPUs (Intel Xeon).", "Our DFT code, r²SCAN DFPT Γ-point phonons, permittivity and Born charges with their ground state (80 atoms, 24 k-points, further k-points of its own for the field's response): 24 min on 16 vCPUs (Intel Xeon).", "pydefect, finite-size charge corrections, 12 runs: 2 to 4 s each on 4 vCPUs (Intel Xeon), summing to 30 s.", "Its runs, timed or not, include those on the perfect crystal, and the semilocal search for the defect's structures."]}}